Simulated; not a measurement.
{"formula": "Ti6TaMo2", "space_group": "C2/m", "property": "magnetic ground state among collinear orders", "method": {"name": "r²SCAN", "program": "dft", "known_error": "On metals with no moment on V to Ni or in an f shell in our tests, it told rightly whether a magnet has a net moment or is an antiferromagnet in 4 of 7, gave moments to 7 of 18 that have no magnetic order, and made weak magnets' moments several times too large. Its competing phases and elements may have used any of our builds. Put on one zero, their energies agreed within 0.13 meV per atom in nine of ten, but about one magnetic run in fifty ended in another state."}, "notes": ["The values leave out spin–orbit coupling."], "structure": {"cell": {"a": 10.25, "b": 3.214, "c": 9.623, "beta": 107.46}, "sites": [["Ti", "4i", 0.0126, 0, 0.3353], ["Ti", "4i", 0.3153, 0, 0.4226], ["Ti", "4i", 0.3197, 0, 0.1211], ["Ta", "2a", 0, 0, 0], ["Mo", "4i", 0.3433, 0, 0.7827]], "relaxed_in": "r²SCAN", "starting_structure": "a calculated one from the Alexandria database"}, "values": {"magnetic_order": "none", "kind_of_order_is_decided_in_this_method": true, "net_moment_μB_per_formula_unit": 0.0}, "ground_state": {"method": "r²SCAN", "program": "dft", "energy_above_hull_meV_per_atom": 22}, "notes_on_the_results": {"notes": ["No lower state came from starting with parallel or opposed spins."]}}